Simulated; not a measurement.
{"formula": "HfRh6Al5", "space_group": "Cmmm", "property": "plasma frequency and Fermi velocity", "method": {"name": "r²SCAN", "program": "The DFT code and BoltzTraP2 26.3.1", "known_error": "In our tests on 28 metals, its plasma frequencies missed the measured ones by 13% in the median and were mostly too high, most of all in the magnets Fe and FeSn, at 1.7 and 2.6 times the measured."}, "notes": ["BoltzTraP2 interpolated the bands from 10958 irreducible k-points. The sums over the Fermi surface are at 300 K, without spin–orbit coupling. The plasma frequency is Drude's, unscreened. All electrons are taken to have one mean free path λ, which isn't calculated. Correlations that make electrons heavier are left out."], "structure": {"cell": {"a": 4.224, "b": 12.668, "c": 6.256}, "sites": [["Hf", "2a", 0, 0, 0], ["Rh", "4l", 0, 0.5, 0.2612], ["Rh", "8n", 0, 0.1692, 0.2563], ["Al", "2d", 0, 0, 0.5], ["Al", "4i", 0, 0.3295, 0], ["Al", "4j", 0, 0.3345, 0.5]], "relaxed_in": "r²SCAN", "starting_structure": "a calculated one from the Alexandria database"}, "values": {"plasma_frequency_eV": 3.8, "rms_fermi_velocity_1e5_m_per_s": 5.07, "resistivity_times_mean_free_path_1e-16_ohm_m2": 18.6, "lowest_plasma_frequency_eV": 3.02, "highest_plasma_frequency_eV": 4.7, "resistivity_times_mean_free_path_along_best_axis_1e-16_ohm_m2": 10.9, "resistivity_times_mean_free_path_along_worst_axis_1e-16_ohm_m2": 32.8}, "ground_state": {"method": "r²SCAN", "program": "dft", "energy_above_hull_meV_per_atom": 23, "magnetic_order": "none"}, "notes_on_the_results": {"notes": ["The plasma frequency is 4.70 eV along c, 3.47 along a and 3.02 along b, with a root mean square of 3.80. On their own k-mesh, these sums have 0.30 states per eV and atom at the Fermi level.", "The resistivity times λ is 10.9 × 10⁻¹⁶ Ω m² along c, 25.4 along a and 32.8 along b, with a harmonic mean of 18.6."]}, "run_times": {"this_property": ["r²SCAN single point with band energies, 24 runs (12 atoms, 270 k-points): from 9 s (bands at 88 k-points) to 27 s (bands at 1,096 k-points) on 16 vCPUs (AMD EPYC), summing to 8.3 min.", "BoltzTraP2, band interpolation and Boltzmann transport, 4 runs (12 atoms, 7 bands): from 8 s (88 irreducible k-points) to 17 s (1,463 irreducible k-points) on 4 vCPUs (AMD EPYC), summing to 44 s.", "BoltzTraP2, band interpolation and Boltzmann transport, 2 runs (12 atoms, 7 bands): 62 s (4,048 irreducible k-points) and 6.5 min (10,958 irreducible k-points) on 32 vCPUs (AMD EPYC).", "Together these used 6.3 vCPU-hours."]}}